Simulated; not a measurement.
{"formula": "MgZnSe2", "space_group": "Pmc2_1", "property": "refractive index and optical absorption", "method": {"name": "r²SCAN+rVV10 by independent particles, moved to HSE06's gap, without excitons, local fields, phonons or spin–orbit coupling", "program": "dft", "known_error": "In our tests on 54 crystals with direct gaps over 1.2 eV, it missed the refractive index measured below the gap by 3% on average, while Abbe numbers were about a quarter too high, and absorption near the edge was often only half the measured."}, "notes": ["The onsets share the error of HSE06's gap. In our tests on 150 semiconductors to which it gave 1 to 4 eV, HSE06 missed the measured gap by 0.3 eV on average, and was up to about 1 eV too narrow in ionic ones.", "The remaining notes are on the crystal's structure and ground state.", "The gap in r²SCAN+rVV10 is typically 20 to 30% too narrow, by our tests."], "caution": "Some of these results are doubtful; see the notes after them.", "values": {"refractive_index_at_long_wavelengths": 2.26, "electronic_permittivity": 5.12, "refractive_index_at_589_nm": 2.38, "refractive_index_at_589_nm_by_polarisation": {"along a": 2.38, "along b": 2.36, "along c": 2.38}, "birefringence_at_long_wavelengths": 0.017, "birefringence_at_589_nm": 0.019, "abbe_number": 14, "onset_of_direct_absorption_at_1_per_μm_eV": 3.04, "onset_above_band_gap_eV": 0.04, "onset_of_direct_absorption_at_10_per_μm_eV": 4.23, "direct_absorption_at_589_nm_per_μm": 0, "efficiency_of_an_ideal_solar_cell_0.5_μm_thick_by_direct_absorption_percent": 4.1}, "structure": {"cell": {"a": 4.081, "b": 7.11, "c": 6.685}, "sites": [["Mg", "2a", 0, 0.1706, 0], ["Zn", "2b", 0.5, 0.3363, 0.4994], ["Se", "2a", 0, 0.1738, 0.3841], ["Se", "2b", 0.5, 0.3436, 0.8662]], "relaxed_in": "r²SCAN+rVV10", "starting_structure": "a calculated one from the Alexandria database"}, "ground_state": {"method": "r²SCAN+rVV10", "program": "dft", "energy_above_hull_meV_per_atom": 27, "magnetic_order": "none"}, "notes_on_the_results": {"notes": ["Every transition is moved up by 0.51 eV, which makes the least direct gap 3.00 eV, as in HSE06. That is also its band gap.", "The transition across r²SCAN+rVV10's least direct gap, at Γ, is allowed: its Kane energy 2|p|²/m is 7.57 eV, as a mean over polarisations (12 along a, 11 along b and 0.00 along c). That is summed over the 2 transitions within about 0.03 eV of the lowest. Another strong transition lies only 0.04 eV higher, and isn't counted.", "The polarisations' onsets lie close together: their spread, from where one reaches 1 per μm to where all do, is 0.04 eV.", "Up to 10 eV, the mean ε₂, smoothed, has a peak of 8.9 at 6.6 eV.", "Sunlight (AM1.5G) offers 1.8 mA/cm² above the band gap of 3.00 eV, of which a film 500 nm thick on a mirror, with no reflection at its front, absorbs 1.6. With only the radiative loss of a perfect absorber with that gap, a film's efficiency would be 4.1%.", "Spin–orbit coupling, which is left out, narrows the least direct gap by 0.13 eV, and may move the onsets by as much."]}, "run_times": {"this_property": ["HSE06 single point with band energies (8 atoms, 54 k-points, bands at 2 k-points): 19 s on 16 vCPUs (AMD EPYC).", "r²SCAN+rVV10 single point with independent-particle optics, 2 runs (8 atoms, 90 k-points): 21 s (1 k-point for the optics, 15 empty bands) and 3.1 min (37 empty bands) on 4 vCPUs (AMD EPYC).", "Together these used 19 vCPU-minutes."]}}